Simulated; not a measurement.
{"formula": "Hf2ZrNiPd3As4", "space_group": "Pm", "property": "relaxed structure and formation energy", "method": {"name": "r²SCAN", "program": "dft", "known_error": "On compounds other than oxides and halides in our tests, it missed measured formation enthalpies by 0.06 eV per atom and volumes by 1.6% on average. Its competing phases and elements may have used one too. Put on one zero, their energies agreed within 0.13 meV per atom in nine of ten, but about one magnetic run in fifty ended in another state."}, "notes": ["A learned potential took the relaxation's first steps, and DFT finished it. No distortion of lower symmetry was looked for, except any that an order of spins or orbitals brings, so the crystal may be unstable against one.", "The values with spin–orbit coupling rest on a further run, with no atom moved. All the others leave it out.", "The hull is built from a list of measured and predicted phases of these elements, in the same method. Most of those were relaxed by a learned potential and then loosely by DFT, which in a few left the potential's cell as it was.", "In our tests the cohesive energies of 22 transition metals missed by 0.4 eV per atom on average, and a compound carries its elements' errors in proportion.", "The states at the Fermi level are averaged over about 0.1 eV.", "A label such as Hf1 counts that element's sites, in the structure's order.", "The formation energy is relative to hcp Hf, ω-Zr (lower in r²SCAN than its usual form), ferromagnetic fcc Ni, fcc Pd (ferromagnetic in r²SCAN, unlike the real metal; the moments lower that metal by about 10 meV per Pd atom) and black As (not its usual form).", "Our list of phases has no other structure of this formula, so none was compared."], "structure": {"cell": {"a": 6.584, "b": 3.877, "c": 7.587, "beta": 90.27}, "sites": [["Hf", "1a", 0, 0, 0], ["Hf", "1b", 0.0766, 0.5, 0.6212], ["Zr", "1a", 0.5051, 0, 0.1304], ["Ni", "1b", 0.1685, 0.5, 0.2538], ["Pd", "1a", 0.3863, 0, 0.744], ["Pd", "1a", 0.915, 0, 0.3718], ["Pd", "1b", 0.6891, 0.5, 0.8682], ["As", "1a", 0.3024, 0, 0.4245], ["As", "1a", 0.7903, 0, 0.6818], ["As", "1b", 0.2827, 0.5, 0.9506], ["As", "1b", 0.7873, 0.5, 0.1934]], "relaxed_in": "r²SCAN", "before_relaxation": {"source": "a calculated one from the Open Quantum Materials Database", "space_group": "Pm", "cell": {"a": 6.601, "b": 3.906, "c": 7.654, "beta": 90.23}, "sites": [["Hf", "1a", 0, 0, 0], ["Hf", "1b", 0.0773, 0.5, 0.621], ["Zr", "1a", 0.5045, 0, 0.1298], ["Ni", "1b", 0.1722, 0.5, 0.253], ["Pd", "1a", 0.3885, 0, 0.7443], ["Pd", "1a", 0.9162, 0, 0.3714], ["Pd", "1b", 0.6914, 0.5, 0.8691], ["As", "1a", 0.305, 0, 0.4259], ["As", "1a", 0.791, 0, 0.6817], ["As", "1b", 0.2828, 0.5, 0.9489], ["As", "1b", 0.7873, 0.5, 0.1941]]}}, "values": {"formation_energy_eV_per_atom": -0.853, "energy_above_hull_meV_per_atom": 16, "cohesive_energy_eV_per_atom": 5.11, "band_gap_eV": 0.0, "states_at_fermi_level_per_eV_per_atom": 0.09, "unenhanced_sommerfeld_coefficient_mJ_per_K2_per_mol_of_atoms": 0.21, "density_g_per_cm3": 9.65, "volume_Å3_per_atom": 17.6, "magnetic_order": "none", "formation_energy_with_spin_orbit_eV_per_atom": -0.85, "band_gap_with_spin_orbit_eV": 0.0, "states_at_fermi_level_with_spin_orbit_per_eV_per_atom": 0.09, "dimensions_of_bonding": 3, "is_polar": true, "nearest_neighbours_Å": {"Ni–As": 2.42, "Pd–As": 2.48, "Zr–As": 2.61, "Hf–As": 2.71}, "neighbours": {"Hf1": "5 As (2 at 2.71, 1 at 2.78 and 2 at 2.81 Å), 4 Pd (1 at 2.88, 2 at 2.99 and 1 at 3.21 Å), 2 Ni at 2.95 Å, 2 Zr at 3.41 and 3.46 Å and 2 Hf at 3.51 Å [1 more As at 3.78 Å]", "Hf2": "5 As (2 at 2.74, 1 at 2.84 and 2 at 2.87 Å), 1 Ni at 2.86 Å, 5 Pd (2 at 2.91, 2 at 2.96 and 1 at 3.17 Å) and 2 Hf at 3.51 Å [1 more As at 3.76 Å]", "Zr": "5 As (1 at 2.61, 2 at 2.73 and 2 at 2.78 Å), 4 Pd (3 at 3.03 and 1 at 3.25 Å), 2 Ni at 3.09 Å and 2 Hf at 3.41 and 3.46 Å", "Ni": "4 As (1 at 2.42, 2 at 2.49 and 1 at 2.55 Å), 2 Pd at 2.71 Å, 3 Hf (1 at 2.86 and 2 at 2.95 Å) and 2 Zr at 3.09 Å [NiAs₄ tetrahedron, angles 98 to 116°]", "Pd1": "4 As (1 at 2.48, 2 at 2.59 and 1 at 2.70 Å), 2 Pd at 2.93 Å, 3 Hf (2 at 2.96 and 1 at 3.21 Å) and 1 Zr at 3.03 Å [PdAs₄ tetrahedron, angles 93 to 122°]", "Pd2": "4 As (1 at 2.50, 2 at 2.51 and 1 at 2.58 Å), 2 Ni at 2.71 Å, 3 Hf (1 at 2.88 and 2 at 2.91 Å) and 1 Zr at 3.25 Å [PdAs₄ tetrahedron, angles 101 to 114°]", "Pd3": "4 As (2 at 2.49, 1 at 2.55 and 1 at 2.75 Å), 2 Pd at 2.93 Å, 3 Hf (2 at 2.99 and 1 at 3.17 Å) and 2 Zr at 3.03 Å [PdAs₄ tetrahedron, uneven bonds, angles 91 to 119°]", "As1": "2 Pd at 2.48 and 2.58 Å, 2 Ni at 2.49 Å, 1 Zr at 2.61 Å and 2 Hf at 2.87 Å", "As2": "4 Pd (2 at 2.49, 1 at 2.50 and 1 at 2.70 Å) and 3 Hf (2 at 2.74 and 1 at 2.78 Å)", "As3": "1 Ni at 2.42 Å, 3 Pd (2 at 2.59 and 1 at 2.75 Å), 3 Hf (2 at 2.71 and 1 at 2.84 Å) and 2 Zr at 2.78 Å", "As4": "3 Pd (2 at 2.51 and 1 at 2.55 Å), 1 Ni at 2.55 Å, 2 Zr at 2.73 Å and 2 Hf at 2.81 Å"}, "shortest_distances_of_other_pairs_Å": {"Zr–Zr": 3.88, "Ni–Ni": 3.88}, "lowest_mixture_of_other_formulas": [{"formula": "Hf3Pd4As4", "space_group": "Pm", "share_of_atoms": 0.651, "formation_energy_eV_per_atom": -0.847, "structure_is_from": "OQMD"}, {"formula": "Zr2Ni3As3", "space_group": "Pnma", "share_of_atoms": 0.242, "formation_energy_eV_per_atom": -0.861, "structure_is_from": "OQMD"}, {"formula": "Zr3Pd4As4", "space_group": "Pm", "share_of_atoms": 0.064, "formation_energy_eV_per_atom": -0.934, "structure_is_from": "OQMD"}, {"formula": "ZrAs", "space_group": "P6_3/mmc", "share_of_atoms": 0.026, "formation_energy_eV_per_atom": -1.332, "structure_is_from": "the Materials Project"}, {"formula": "HfPd3", "space_group": "P6_3/mmc", "share_of_atoms": 0.017, "formation_energy_eV_per_atom": -0.881, "structure_is_from": "the Materials Project"}], "energy_above_that_mixture_meV_per_atom": 16}, "notes_on_the_results": {"notes": ["Through its 5 As, Hf1 shares edges with 4 Hf, 2 Zr, 2 Ni and 4 Pd, and corners with 4 Zr and 8 Pd. Through its 5 As, Hf2 shares edges with 4 Hf, 1 Ni and 5 Pd, and corners with 4 Zr, 3 Ni and 5 Pd. Through its 5 As, Zr shares edges with 2 Hf, 2 Zr, 2 Ni and 4 Pd, and corners with 8 Hf, 2 Ni and 6 Pd. Through its 4 As, Ni shares edges with 3 Hf, 2 Zr and 2 Pd, and corners with 3 Hf, 2 Zr, 2 Ni (Ni–As–Ni 102°) and 6 Pd. Through its 4 As, Pd1 shares edges with 3 Hf, 1 Zr and 2 Pd, and corners with 5 Hf, 3 Zr, 4 Ni and 4 Pd (Pd–As–Pd 97 to 120°). Through its 4 As, Pd2 shares edges with 3 Hf, 1 Zr and 2 Ni, and corners with 3 Hf, 3 Zr and 8 Pd (Pd–As–Pd 101 to 129°). Through its 4 As, Pd3 shares edges with 3 Hf, 2 Zr and 2 Pd, and corners with 5 Hf, 2 Ni and 6 Pd (Pd–As–Pd 102 to 129°).", "No lower state came from starting with parallel or opposed spins.", "It has no gap, as the valence and conduction bands overlap, by at least 0.38 eV.", "With spin–orbit coupling it has no gap, as the valence and conduction bands overlap by at least 0.34 eV. Without it there is none, as they overlap by at least 0.38 eV. The two overlaps come from different k-points, so a change in them needn't all be the coupling's."]}, "run_times": {"relaxation_and_ground_state": ["The learned potential PET-OMat, first guess at the structure, which DFT may not use (11 atoms): 8 s on 4 vCPUs (Intel Xeon).", "r²SCAN single point, 5 runs (11 atoms): from 24 s (180 k-points, light settings) to 35 s (54 k-points, spin-polarised) on 4 vCPUs (AMD EPYC), summing to 2.3 min.", "r²SCAN single point, 8 runs: from 19 s (11 atoms, 168 k-points, spin-polarised, light settings) to 58 s (22 atoms, 90 k-points, spin-polarised, light settings) on 16 vCPUs (AMD EPYC), summing to 5.1 min.", "r²SCAN relaxation (11 atoms, 200 k-points, 6 steps): 32 s on 16 vCPUs (AMD EPYC).", "r²SCAN single point with band energies, 2 runs (11 atoms, 216 k-points): 40 s (bands at 304 k-points) and 91 s (bands at 1,079 k-points) on 16 vCPUs (AMD EPYC).", "r²SCAN single point with band energies (11 atoms, 216 k-points, bands at 25 k-points): 54 s on 4 vCPUs (AMD EPYC).", "r²SCAN single point with density of states (11 atoms, 96 k-points, 768-point k-mesh for the density of states): 22 s on 16 vCPUs (AMD EPYC).", "r²SCAN+SOC single point with density of states (11 atoms, 96 k-points, 768-point k-mesh for the density of states): 1.8 min on 16 vCPUs (AMD EPYC).", "r²SCAN+SOC single point with band energies (11 atoms, 96 k-points, bands at 16 k-points): 40 s on 16 vCPUs (AMD EPYC).", "Together these used 3.1 vCPU-hours."]}}